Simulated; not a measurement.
{"formula": "HfAu", "space_group": "P4/nmm", "property": "relaxed structure and ground state", "method": {"name": "r²SCAN", "program": "VASP 6.6.1", "in_general": "The crystal is relaxed with density functional theory in VASP, a plane-wave PAW code, using r²SCAN, a meta-GGA functional, with spin. DFT starts from a learned potential's guess (PET-MAD or PET-OMat) where that lies near the starting structure, and from the starting structure too where the guess goes far. A few collinear magnetic orders are tried wherever a moment survives, and the relaxation keeps the starting symmetry unless such an order lowers it. All this is at 0 K, for perfectly ordered crystals, without zero-point energy, spin–orbit coupling, a Hubbard U or long-range dispersion forces. VASP gives the energies, forces and stresses, and our own optimiser moves the atoms and the cell, with the stress corrected for the finite cutoff.", "caveats": ["In tests, the formation energies of hafnium's oxides and nitrides differed by up to 0.07 eV per atom between programs that used the same functional."]}, "structure": {"origin_choice": 2, "cell": {"a": 3.485, "c": 6.32}, "sites": [["Hf", "2c", 0.25, 0.25, 0.1486], ["Au", "2c", 0.25, 0.25, 0.6286]], "relaxed_in": "r²SCAN", "starting_structure": "a calculated one from the Materials Project", "before_relaxation": {"space_group": "P4/nmm", "origin_choice": 2, "cell": {"a": 3.484, "c": 6.321}, "sites": [["Hf", "2c", 0.25, 0.25, 0.1484], ["Au", "2c", 0.25, 0.25, 0.6286]]}}, "values": {"volume_Å3_per_atom": 19.19, "density_g_per_cm3": 16.24, "formation_energy_eV_per_atom": -0.593, "cohesive_energy_eV_per_atom": 5.5, "band_gap_eV": 0.0, "magnetic_order": "none"}, "notes_on_the_results": {"notes": ["Relaxed HfAu: space group P4/nmm, 4 atoms in the primitive cell, 19.19 Å³ per atom, 16.24 g/cm³", "Neighbours: Hf has 6 Au (4 at 2.84, 1 at 3.03 and 1 at 3.29 Å) and 8 Hf (4 at 3.10 and 4 at 3.49 Å). Au has 6 Hf (4 at 2.84, 1 at 3.03 and 1 at 3.29 Å) and 4 Au at 2.95 Å.", "Formation energy: −0.593 eV per atom, from hcp Hf (space group P6_3/mmc) and fcc Au (space group Fm-3m).", "Cohesive energy: 5.50 eV per atom, from free atoms. The elements' own are Hf 6.43, Au 3.39. These all leave out spin–orbit coupling, which usually lowers a free atom's energy more than a bound one's, and so would probably lower the crystal's cohesive energy.", "Magnetism: no moments. No lower state came from starting with parallel spins.", "Band gap (r²SCAN): none, so it is a metal. The density of states at the Fermi level, averaged over about 0.1 eV, is 0.46 per eV per atom."]}, "run_times": {"this_calculation": ["VASP, r²SCAN single point, 3 runs (4 atoms, light settings): from 29 s (294 k-points) to 60 s (294 k-points, spin-polarised) on 4 vCPUs (AMD EPYC), summing to 2.2 min.", "The learned potential PET-OMat, finite-difference Hessian to precondition DFT's relaxation, 2 runs (4 atoms): 7 to 8 s each on 4 vCPUs (Intel Xeon).", "VASP, r²SCAN relaxation (4 atoms, 294 k-points, 3 steps): 1.9 min on 4 vCPUs (AMD EPYC).", "VASP, r²SCAN relaxation (4 atoms, 1,440 k-points, 2 steps): 88 s on 16 vCPUs (AMD EPYC).", "VASP, r²SCAN single point with band energies (4 atoms, 576 k-points, bands at 160 k-points): 2.4 min on 4 vCPUs (AMD EPYC).", "Together these used 50 vCPU-minutes."]}}